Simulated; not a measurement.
{"formula": "FePd8Ag2", "space_group": "C2/m", "property": "relaxed structure and formation energy", "method": {"name": "r²SCAN", "program": "dft", "known_error": "On magnetic metals in our tests, it missed measured formation enthalpies by 0.08 eV per atom and volumes by 2% on average. Its competing phases and elements may have used any of our builds. Put on one zero, their energies agreed within 0.13 meV per atom in nine of ten, but about one magnetic run in fifty ended in another state."}, "notes": ["A learned potential took the relaxation's first steps, and DFT finished it. No distortion of lower symmetry was looked for, except any that an order of spins or orbitals brings, so the crystal may be unstable against one.", "The hull is built from a list of measured and predicted phases of these elements, in the same method. Most of those were relaxed by a learned potential and then loosely by DFT, which in a few left the potential's cell as it was.", "In our tests the cohesive energies of 22 transition metals missed by 0.4 eV per atom on average, and a compound carries its elements' errors in proportion.", "The states at the Fermi level are averaged over about 0.1 eV.", "A label such as Pd1 counts that element's sites, in the structure's order.", "The formation energy is relative to ferromagnetic bcc Fe, fcc Pd (ferromagnetic in r²SCAN, unlike the real metal; the moments lower that metal by about 10 meV per Pd atom) and fcc Ag.", "Our list of phases has no other structure of this formula, so none was compared.", "r²SCAN puts the magnetic metals Cr, Fe and Co too low in energy beside many of their compounds, so one that has been made can seem unstable, most of all where that element is among its competing phases. In our tests, the formation energies of CoSb, Co₂P, Zr₂Co, HfCo₂, FeGe, FeSi and Cr₃Si lay about 0.1 to 0.2 eV per atom above measured ones, but those of Pt's alloys with Cr or Fe (CrPt₃, FePt, FePt₃ and Fe₃Pt) lay about as far below.", "r²SCAN can give a metal moments that are too large, or that the real one lacks, and can choose the wrong order."], "structure": {"cell": {"a": 14.151, "b": 3.927, "c": 6.216, "beta": 105.46}, "sites": [["Fe", "2a", 0, 0, 0], ["Pd", "4i", 0.087, 0, 0.4411], ["Pd", "4i", 0.1776, 0, 0.9085], ["Pd", "4i", 0.369, 0, 0.8298], ["Pd", "4i", 0.4562, 0, 0.2707], ["Ag", "4i", 0.2738, 0, 0.3631]], "relaxed_in": "r²SCAN", "before_relaxation": {"source": "a calculated one from the Alexandria database", "space_group": "C2/m", "cell": {"a": 14.264, "b": 3.967, "c": 6.28, "beta": 105.57}, "sites": [["Fe", "2a", 0, 0, 0], ["Pd", "4i", 0.087, 0, 0.4421], ["Pd", "4i", 0.1777, 0, 0.9081], ["Pd", "4i", 0.3691, 0, 0.8301], ["Pd", "4i", 0.4564, 0, 0.2706], ["Ag", "4i", 0.2737, 0, 0.3629]]}}, "values": {"formation_energy_eV_per_atom": -0.088, "energy_above_hull_meV_per_atom": 17, "cohesive_energy_eV_per_atom": 4.02, "band_gap_eV": 0.0, "states_at_fermi_level_per_eV_per_atom": 0.63, "unenhanced_sommerfeld_coefficient_mJ_per_K2_per_mol_of_atoms": 1.49, "density_g_per_cm3": 11.2, "volume_Å3_per_atom": 15.13, "magnetic_order": "ferromagnetic", "kind_of_order_is_decided_in_this_method": true, "net_moment_μB_per_formula_unit": 5.61, "dimensions_of_bonding": 3, "is_polar": false, "nearest_neighbours_Å": {"Fe–Pd": 2.69, "Pd–Pd": 2.69, "Pd–Ag": 2.79}, "neighbours": {"Fe": "12 Pd at 2.69 to 2.76 Å [cuboctahedron]", "Pd1": "1 Fe at 2.69 Å, 8 Pd at 2.71 to 2.85 Å and 3 Ag (1 at 2.81 and 2 at 2.82 Å) [cuboctahedron]", "Pd2": "1 Fe at 2.72 Å, 8 Pd at 2.74 to 2.88 Å and 3 Ag at 2.79 Å [cuboctahedron]", "Pd3": "7 Pd at 2.69 to 2.88 Å, 2 Fe at 2.71 Å and 3 Ag (2 at 2.84 and 1 at 2.86 Å) [cuboctahedron]", "Pd4": "9 Pd at 2.69 to 2.83 Å, 2 Fe at 2.76 Å and 1 Ag at 2.79 Å [cuboctahedron]", "Ag": "10 Pd at 2.79 to 2.86 Å and 2 Ag at 2.80 Å [cuboctahedron]"}, "shortest_distances_of_other_pairs_Å": {"Fe–Fe": 3.93, "Fe–Ag": 3.93}, "lowest_mixture_of_other_formulas": [{"formula": "PdAg", "space_group": "R-3m", "share_of_atoms": 0.364, "formation_energy_eV_per_atom": -0.076, "structure_is_from": "the Materials Project"}, {"formula": "FePd5", "space_group": "Cmmm", "share_of_atoms": 0.364, "formation_energy_eV_per_atom": -0.135, "structure_is_from": "Alexandria"}, {"formula": "FePd8", "space_group": "I4/mmm", "share_of_atoms": 0.273, "formation_energy_eV_per_atom": -0.104, "structure_is_from": "OQMD"}], "energy_above_that_mixture_meV_per_atom": 17}, "run_times": {"relaxation_and_ground_state": ["The learned potential PET-OMat, first guess at the structure, which DFT may not use (11 atoms): 10 s on 4 vCPUs (AMD EPYC).", "r²SCAN single point, 2 runs (11 atoms): 26 s (72 k-points, spin-polarised) and 36 s (315 k-points, light settings) on 4 vCPUs (AMD EPYC).", "r²SCAN single point, 14 runs (spin-polarised): from 11 s (11 atoms, 315 k-points, light settings) to 95 s (44 atoms, 90 k-points, light settings) on 16 vCPUs (AMD EPYC), summing to 8.0 min.", "r²SCAN relaxation (11 atoms, 225 k-points, spin-polarised, 4 steps): 19 s on 16 vCPUs (AMD EPYC).", "r²SCAN single point with band energies (11 atoms, 600 k-points, bands at 383 k-points, spin-polarised): 62 s on 16 vCPUs (AMD EPYC).", "Together these used 2.6 vCPU-hours."]}}